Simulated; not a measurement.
{"formula": "RbMgInO3", "space_group": "Cmcm", "property": "refractive index and optical absorption", "method": {"name": "r²SCAN by independent particles, moved to HSE06's gap, without excitons, local fields, phonons or spin–orbit coupling", "program": "dft", "known_error": "In our tests on 54 crystals with direct gaps over 1.2 eV, it missed the refractive index measured below the gap by 3% on average, while Abbe numbers were about a quarter too high, and absorption near the edge was often only half the measured."}, "notes": ["The onsets share the error of HSE06's gap. In our tests on 31 oxides and halides of Zn, Cd, Ga, In, Ge, Sn or Sb, HSE06's gap was nearly always narrower than the measured one, by 0.55 eV on average.", "The remaining notes are on the crystal's structure and ground state.", "The gap in r²SCAN is typically 20 to 30% too narrow, by our tests."], "values": {"refractive_index_at_long_wavelengths": 1.8, "electronic_permittivity": 3.23, "refractive_index_at_589_nm": 1.83, "refractive_index_at_589_nm_by_polarisation": {"along a": 1.84, "along b": 1.83, "along c": 1.83}, "birefringence_at_long_wavelengths": 0.009, "birefringence_at_589_nm": 0.01, "abbe_number": 30, "onset_of_direct_absorption_at_1_per_μm_eV": 3.69, "onset_above_band_gap_eV": 0.11, "onset_of_direct_absorption_at_10_per_μm_eV": 4.86, "direct_absorption_at_589_nm_per_μm": 0, "efficiency_of_an_ideal_solar_cell_0.5_μm_thick_by_direct_absorption_percent": 0.5}, "structure": {"cell": {"a": 5.689, "b": 10.885, "c": 5.698}, "sites": [["Rb", "4c", 0, 0.247, 0.25], ["Mg", "4c", 0, 0.9349, 0.25], ["In", "4c", 0, 0.5701, 0.25], ["O", "4c", 0, 0.7562, 0.25], ["O", "8e", 0.2446, 0, 0]], "relaxed_in": "r²SCAN", "starting_structure": "a calculated one from the Alexandria database"}, "ground_state": {"method": "r²SCAN", "program": "dft", "energy_above_hull_meV_per_atom": 69, "magnetic_order": "none"}, "notes_on_the_results": {"notes": ["Every transition is moved up by 1.00 eV, which makes the least direct gap 3.58 eV, as in HSE06. That is also its band gap.", "The transition across r²SCAN's least direct gap, at Γ, is forbidden or nearly so: its Kane energy 2|p|²/m is under 0.01 eV. The first transition at that point whose mean Kane energy is 1 eV or more lies 0.07 eV higher.", "Some polarisation reaches 1 per μm at 3.67 eV, and at 4.30 eV all of them do, a spread of 0.63 eV. By axis, it is first reached at 3.68 eV along a, 4.30 eV along b and 3.67 eV along c.", "Up to 11 eV, the mean ε₂, smoothed by 0.1 eV, has peaks of 1.9 at 6.7 eV and 3.6 at 9.9 eV."]}, "run_times": {"this_property": ["HSE06 single point (12 atoms, 64 k-points): 14 s on 16 vCPUs (Intel Xeon).", "r²SCAN single point with independent-particle optics (12 atoms, 96 k-points, 48-point k-mesh for the optics, 88 bands, k·p interpolation between the k-points): 48 s on 4 vCPUs (Intel Xeon).", "r²SCAN single point with independent-particle optics (12 atoms, 96 k-points, 1 k-point for the optics, 20 empty bands): 16 s on 4 vCPUs (Intel Xeon).", "Together these used 8.0 vCPU-minutes."]}}